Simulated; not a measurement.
{"formula": "Li2Pt3B", "space_group": "P4_332", "property": "the elastic constants, and the bulk, shear and Young's moduli, in a hybrid", "method": {"name": "small strains in a hybrid, starting from the crystal as relaxed in PBE0", "program": "dft", "run_in": "PBE0", "as_run": ["There are no elastic constants in PBE0. A strained cell's energy doesn't fit a stress that is linear in the strain, as happens near an instability. That was in r²SCAN at PBE0's lattice, where the cells are first relaxed, so none was run in PBE0."], "in_general": "The crystal is strained slightly along each independent direction, in the hybrid that relaxed it and its own magnetic order. Each cell's atoms are relaxed on a coarse k-mesh, and r²SCAN's change of stress on a fine one corrects for that, except in a magnetic or correlated insulator, or where a strain nearly closes r²SCAN's gap. The moduli are Hill's means at 0 K. The DFT code relaxes the crystal and each strained cell's atoms, and gives the stresses. Our own scripts combine them and fit the constants."}, "structure": {"cell": {"a": 6.781}, "sites": [["Li", "8c", 0.4452, 0.4452, 0.4452], ["Pt", "12d", 0.125, 0.6906, 0.5594], ["B", "4a", 0.125, 0.125, 0.125]], "relaxed_in": "PBE0", "starting_structure": "a measured one from the Crystallography Open Database"}, "values": {"bulk_modulus_in_GPa": null, "shear_modulus_in_GPa": null, "Young's_modulus_in_GPa": null}, "notes_on_the_results": {"notes": ["There are no elastic constants in PBE0. A strained cell's energy doesn't fit a stress that is linear in the strain, as happens near an instability. That was in r²SCAN at PBE0's lattice, where the cells are first relaxed, so none was run in PBE0."]}, "run_times": {"this_calculation": ["r²SCAN relaxation in a fixed cell for the elastic constants, 3 runs (24 atoms, 9×9×9 k-mesh): from 54 s (4 steps) to 9.2 min (15 steps) on 16 vCPUs (AMD EPYC), summing to 19 min."]}}